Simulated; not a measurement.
{"formula": "RuZn13", "space_group": "C2/m", "property": "optical response and colour of a metal", "method": {"name": "r²SCAN", "program": "dft", "known_error": "In our tests on 21 metals, its reflectance near 633 nm missed the measured one by 4 percentage points in the median, but by 19 to 28 in copper, TiN and AuAl₂, and in an earlier test by 38 in VN."}, "notes": ["The spectrum is that of independent particles, without local fields or spin–orbit coupling. The free electrons' damping isn't calculated, but taken as 0.1 eV. The transitions between bands are smeared by 0.1 eV, and their lifetimes, which would smooth peaks and dips, are left out.", "A reflectance is a flat surface's at normal incidence, and the colour is that of its mirror reflection in daylight. They and ε are means over polarisations. The film is free-standing and has that mean ε, and the sunlight is AM1.5G. The sphere is far smaller than the wavelength, and a value for a range is a mean over photon energy.", "The lowest plasmon is taken as the first energy at which ε₁ rises through zero with an ε₂ under 2, or under 5 if that zero is sharp. The strongest peak of energy loss can lie far higher. Over 8 eV ε₁ often grazes zero, so the plasmon can be many eV wide, and another zero could have counted. Its energy hasn't been tested against measurement."], "structure": {"cell": {"a": 10.727, "b": 7.505, "c": 5.084, "beta": 100.65}, "sites": [["Ru", "2a", 0, 0, 0], ["Zn", "2c", 0, 0, 0.5], ["Zn", "4i", 0.2247, 0, 0.8713], ["Zn", "4i", 0.3857, 0, 0.5616], ["Zn", "8j", 0.0776, 0.2985, 0.8176], ["Zn", "8j", 0.1781, 0.1834, 0.3011]], "relaxed_in": "r²SCAN", "starting_structure": "a calculated one, made by putting other elements into a structure from the Materials Project or the Crystallography Open Database and relaxing it with the learned potential PET-OMat"}, "values": {"unscreened_plasma_energy_of_free_electrons_eV": 4.83, "least_unscreened_plasma_energy_over_polarisations_eV": 4.51, "polarisation_of_plasmon_and_onset": "in the direction in which the crystal conducts best", "lowest_plasmon_eV": 13.67, "interband_onset_eV": null, "reflectance_percent": {"450 nm": 65, "550 nm": 61, "633 nm": 61, "650 nm": 61}, "permittivity_at_633_nm": {"ε1": 0.4, "ε2": 31}, "interband_ε2": {"0.5 eV": 68, "0.75 eV": 43, "1 eV": 38, "1.25 eV": 34, "1.5 eV": 32, "2 eV": 30, "3 eV": 23, "5 eV": 5.5}, "colour_CIELAB": {"L*": 82, "a*": 1, "b*": -3, "C*": 3}, "sunlight_absorbed_by_an_opaque_piece_percent": 36, "daylight_through_a_10_nm_film_percent": 13, "width_of_hyperbolic_range_eV": 0.0, "absorption_of_a_small_sphere_in_water_um2_per_um3": {"400 to 700 nm": 9.0, "700 to 1350 nm": 4.0}, "mean_interband_ε2_from_800_to_2500_nm": 40}, "ground_state": {"method": "r²SCAN", "program": "dft", "energy_above_hull_meV_per_atom": 0, "magnetic_order": "none"}, "notes_on_the_results": {"notes": ["The free electrons' plasma energy is 4.83 eV (5.3 at 36° from a, 4.6 along b and 4.5 at 26° from c). The plasmon is given for light polarised in the direction in which the crystal conducts best. That polarisation's ε₁ first rises through zero at 1.44 eV, but with an ε₂ of 25 that is too damped to count as a plasmon. The lowest zero that is sharp, or has little loss, is the plasmon at 13.67 eV.", "For light polarised in the direction in which the crystal conducts best, the ε₂ of the transitions between bands is already over 1 at 0.3 eV, the lowest energy that is looked at, so no onset is given. A clear window, in which it stays under 1 just above the plasmon, is looked for only where the plasmon lies under 5 eV.", "At 633 nm, by axis, ε is −3.3 + 28i nearly perpendicular to the ab plane, −1.4 + 33i along b and 5.8 + 33i at 10° from a. Depending on the polarisation, the reflectance runs from 59 to 62%, a contrast of 3 points.", "The absorption of a small sphere of it in water has no strong, clear peak between 0.5 and 5 eV, but rises to 60 μm² per μm³ by 5 eV. The sphere's plasmon needs ε₁ near −3.5 and a small ε₂.", "From 1.66 eV to 2.37 eV, ε₁ is negative for one polarisation and positive for another, and that is the widest of several such stretches. But to count as hyperbolic it has to be larger in size than ε₂ in both, and no such range is 0.05 eV wide. Within that stretch it comes nearest at 1.92 eV, where ε is −3.8 + 29i nearly perpendicular to the ab plane and 6.7 + 33i at 8° from a."]}, "run_times": {"this_property": ["r²SCAN single point with independent-particle optics (14 atoms, 320 k-points, 80-point k-mesh for the optics, 154 bands, k·p interpolation between the k-points): 43 s on 16 vCPUs (AMD EPYC)."]}}